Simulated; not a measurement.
{"formula": "Tl5SbO5", "space_group": "Cmc2_1", "property": "relaxed structure and formation energy", "method": {"name": "r²SCAN", "program": "our DFT code", "known_error": "On oxides and halides in our tests, it missed measured formation enthalpies by 0.07 eV per atom and volumes by 1% on average. Its competing phases and elements may have used any of our builds. Put on one zero, their energies agreed within 0.13 meV per atom in nine of ten, but about one magnetic run in fifty ended in another state."}, "notes": ["The values with spin–orbit coupling rest on a further run, with no atom moved. All the others leave it out. In our tests on six compounds, our DFT code and VASP differed by 0.01 eV per atom on average in the coupling's effect on the formation energy.", "The hull is built from a list of measured and predicted phases of these elements, in the same method. Most of those were relaxed by a learned potential and then loosely by DFT, which in a few left the potential's cell as it was.", "Without spin–orbit coupling, which lowers free atoms of Tl, Pb, Bi and Po, the cohesive energy is too high.", "A label such as Tl1 counts that element's sites, in the structure's order.", "The formation energy is relative to hcp Tl, rhombohedral Sb and O₂ molecules.", "Our list of phases has no other structure of this formula, so none was compared.", "The gap in r²SCAN is typically 20 to 30% too narrow, by our tests."], "structure": {"cell": {"a": 10.877, "b": 11.979, "c": 13.761}, "sites": [["Tl", "4a", 0, 0.0231, 0], ["Tl", "4a", 0, 0.2397, 0.8401], ["Tl", "8b", 0.1631, 0.0258, 0.2449], ["Tl", "8b", 0.1623, 0.2621, 0.6062], ["Tl", "8b", 0.1604, 0.4619, 0.9872], ["Tl", "8b", 0.164, 0.3014, 0.3512], ["Sb", "4a", 0, 0.2579, 0.1352], ["Sb", "4a", 0, 0.4919, 0.7193], ["O", "4a", 0, 0.1978, 0.2711], ["O", "4a", 0, 0.3227, 0.0025], ["O", "4a", 0, 0.4368, 0.5835], ["O", "4a", 0, 0.4471, 0.3535], ["O", "8b", 0.1207, 0.3804, 0.18], ["O", "8b", 0.133, 0.3844, 0.752], ["O", "8b", 0.1313, 0.1496, 0.1016]], "relaxed_in": "r²SCAN", "before_relaxation": {"source": "a measured one from the Crystallography Open Database", "space_group": "Cmc2_1", "cell": {"a": 10.74, "b": 11.78, "c": 13.58}, "sites": [["Tl", "4a", 0, 0.0135, 0], ["Tl", "4a", 0, 0.2355, 0.8419], ["Tl", "8b", 0.162, 0.0203, 0.2453], ["Tl", "8b", 0.1623, 0.2602, 0.6086], ["Tl", "8b", 0.1628, 0.4628, 0.9861], ["Tl", "8b", 0.1649, 0.2958, 0.353], ["Sb", "4a", 0, 0.2574, 0.1397], ["Sb", "4a", 0, 0.4942, 0.7254], ["O", "4a", 0, 0.193, 0.2983], ["O", "4a", 0, 0.32, 0.0073], ["O", "4a", 0, 0.43, 0.5873], ["O", "4a", 0, 0.446, 0.3603], ["O", "8b", 0.122, 0.386, 0.1943], ["O", "8b", 0.131, 0.39, 0.7633], ["O", "8b", 0.134, 0.141, 0.1043]]}}, "values": {"formation_energy_eV_per_atom": -1.041, "energy_above_hull_meV_per_atom": 0, "cohesive_energy_eV_per_atom": 3.51, "band_gap_eV": 1.7, "gap_is_direct": true, "least_direct_gap_eV": 1.7, "density_g_per_cm3": 9.07, "volume_Å3_per_atom": 20.37, "magnetic_order": "none", "formation_energy_with_spin_orbit_eV_per_atom": -0.978, "band_gap_with_spin_orbit_eV": 1.62, "least_direct_gap_with_spin_orbit_eV": 1.62, "dimensions_of_bonding": 3, "is_polar": true, "nearest_neighbours_Å": {"Sb–O": 1.98, "Tl–O": 2.42}, "neighbours": {"Tl1": "2 O at 2.51 Å (69° apart) [1 more O at 3.59 Å]", "Tl2 and Tl6": "3 O at 2.44 to 2.58 Å [TlO₃, with angles of 68, 69, 81 and 99°]", "Tl3 and Tl4": "3 O at 2.47 to 2.76 Å [TlO₃, with angles of 64 to 105°; 1 more O at 3.06 to 3.09 Å]", "Tl5": "4 O at 2.42 to 2.86 Å [TlO₄, all to one side, with angles of 64 to 131°; 1 more O at 3.38 Å]", "Sb1 and Sb2": "6 O at 1.98 to 2.09 Å [SbO₆ octahedron, angles 78 to 94°]", "O1": "1 Sb at 2.00 Å and 4 Tl (2 at 2.44 and 2 at 2.74 Å)", "O2, O6 and O7": "1 Sb at 1.98 to 1.99 Å and 3 Tl at 2.42 to 2.56 Å", "O3 and O4": "1 Sb at 1.98 to 1.99 Å and 4 Tl at 2.50 to 2.76 Å", "O5": "2 Sb at 2.06 and 2.09 Å (101° apart) and 2 Tl at 2.58 and 2.86 Å"}, "shortest_distances_of_other_pairs_Å": {"Sb–Sb": 3.21, "Tl–Sb": 3.37, "Tl–Tl": 3.4}, "lowest_mixture_of_other_formulas": [{"formula": "Tl2O", "space_group": "R-3m", "share_of_atoms": 0.545, "formation_energy_eV_per_atom": -0.664, "structure_is_from": "the Materials Project"}, {"formula": "TlSbO3", "space_group": "R-3", "share_of_atoms": 0.455, "formation_energy_eV_per_atom": -1.397, "structure_is_from": "the Materials Project"}], "energy_above_that_mixture_meV_per_atom": -44}, "measured": ["Measured at an unlisted temperature: a = 10.740 Å, b = 11.780 Å and c = 13.580 Å (Revue de Chimie Minerale 12, 93, 1975; COD 1535459). The relaxed volume is 4.4% larger. In the measured cell, the relaxed fractional coordinates put the farthest atom 0.30 Å from its measured place. One O atom's nearest neighbours in the measured crystal include Sb at 2.28 Å, and in the relaxed one those two lie 2.00 Å apart.", "Measured: volume 19.52 Å³/atom (diffraction)."], "notes_on_the_results": {"notes": ["DFT reaches this structure both by itself and after a learned potential has taken the relaxation's first steps. No distortion of lower symmetry was looked for, except any that an order of spins or orbitals brings, so the crystal may be unstable against one.", "Through its 2 to 4 O, each Tl shares a face with 0 to 1 Tl, edges with 0 to 1 Tl and 1 to 2 Sb, and corners with 4 to 6 Tl (Tl–O–Tl 80 to 161°) and 0 to 1 Sb. Through its 6 O, Sb1 shares edges with 7 Tl and 1 Sb, and corners with 3 Tl. Through its 6 O, Sb2 shares edges with 7 Tl and 1 Sb, and corners with 4 Tl.", "The relaxed crystal is itself among the listed phases, one from the Materials Project, and the Materials Project or the COD lists a sample in its space group.", "No moments survive from a start with parallel spins.", "The band gap is direct, at the zone-boundary point k = (0, 1, 0). Here k is in the reciprocal axes of the conventional cell."]}, "run_times": {"relaxation_and_ground_state": ["The learned potential PET-MAD, first guess at the structure, which DFT may not use (44 atoms): 19 s on 4 vCPUs (AMD EPYC).", "Our DFT code, r²SCAN single point, 2 runs (44 atoms, 16 k-points, spin-polarised): 24 to 27 s each on 16 vCPUs (AMD EPYC).", "Our DFT code, r²SCAN single point (44 atoms, 8 k-points): 25 s on 4 vCPUs (AMD EPYC).", "Our DFT code, r²SCAN relaxation, 4 runs (44 atoms): from 14 s (8 k-points, 6 steps) to 37 s (16 k-points, 7 steps) on 16 vCPUs (AMD EPYC), summing to 98 s.", "Our DFT code, r²SCAN single point with band energies, 3 runs (44 atoms, 16 k-points): from 28 s (bands at 14 k-points) to 1.7 min (bands at 52 k-points) on 16 vCPUs (AMD EPYC), summing to 2.7 min.", "Our DFT code, r²SCAN+SOC single point with band energies (44 atoms, 8 k-points, bands at 9 k-points): 70 s on 16 vCPUs (AMD EPYC).", "Together these used 1.7 vCPU-hours."]}}